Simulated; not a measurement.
{"formula": "HfRh3B", "space_group": "Pm-3m", "property": "Raman spectrum", "method": {"name": "harmonic modes at Γ, from force constants by perturbation theory in r²SCAN", "program": "The DFT code, with our own scripts for the modes and their symmetries", "known_error": "In our tests on 8 metals, half of 23 measured Raman lines were met within 2.1%, but three were 13 to 15% off."}, "notes": ["The k-points can move a metal's low modes far: in our tests a denser mesh raised one by half in one metal, and made a large imaginary one real in another.", "The values leave out spin–orbit coupling."], "caution": "The crystal's structure or ground state is in some doubt; see the notes after the results.", "values": {"lines_allowed_by_symmetry": 0, "strongest_line_cm-1": null, "strongest_line_percent_of_area": null, "strongest_line_efficiency_1e-9_per_cm_per_sr": 0, "total_efficiency_1e-9_per_cm_per_sr": 0, "lines": [], "optical_modes_by_where_symmetry_allows_them": {"infrared": "3T1u", "neither Raman nor infrared": "T2u"}}, "structure": {"cell": {"a": 4.096}, "sites": [["Hf", "1a", 0, 0, 0], ["Rh", "3c", 0, 0.5, 0.5], ["B", "1b", 0.5, 0.5, 0.5]], "relaxed_in": "r²SCAN", "starting_structure": "a calculated one from the Materials Project"}, "ground_state": {"method": "r²SCAN", "program": "dft", "energy_above_hull_meV_per_atom": 43, "magnetic_order": "none"}, "notes_on_the_results": {"notes": ["There is no first-order Raman line. Weaker scattering by pairs of phonons isn't calculated.", "A separate calculation of its harmonic spectrum, by frozen waves, found no imaginary mode at its own wavevectors.", "The remaining notes are on the crystal's structure and ground state.", "The ground state's bands, in r²SCAN, touch or overlap only slightly, and that functional can close a real gap."]}, "run_times": {"this_property": ["r²SCAN DFPT Γ-point phonons with their ground state (5 atoms, 1,372 k-points): 2.3 min on 16 vCPUs (AMD EPYC)."]}}